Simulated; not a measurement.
{"formula": "NiTeSe2", "space_group": "R-3m", "property": "plasma frequency and Fermi velocity", "method": {"name": "r²SCAN", "program": "The DFT code and BoltzTraP2 26.3.1", "known_error": "In our tests on 28 metals, its plasma frequencies missed the measured ones by 13% in the median and were mostly too high, most of all in the magnets Fe and FeSn, at 1.7 and 2.6 times the measured."}, "notes": ["BoltzTraP2 interpolated the bands from 968 irreducible k-points. The sums over the Fermi surface are at 300 K, without spin–orbit coupling. The plasma frequency is Drude's, unscreened. All electrons are taken to have one mean free path λ, which isn't calculated. Correlations that make electrons heavier are left out.", "These are the figures of the magnetic order that is given, and can change much with that order.", "The remaining notes are on the crystal's structure and ground state.", "Without a U, r²SCAN can turn an insulating sulfide or selenide with moments into a metal, as r²SCAN did GaV₄S₈ in our tests, though most such metals had no gap in HSE06 either.", "r²SCAN can give a metal moments that are too large, or that the real one lacks, and can choose the wrong order."], "caution": "The crystal's structure or ground state is in some doubt; see the notes after the results.", "structure": {"cell": {"a": 3.598, "c": 24.223}, "sites": [["Ni", "3a", 0, 0, 0], ["Te", "3b", 0, 0, 0.5], ["Se", "6c", 0, 0, 0.3854]], "relaxed_in": "r²SCAN", "starting_structure": "a calculated one from the Alexandria database"}, "values": {"plasma_frequency_eV": 4.01, "rms_fermi_velocity_1e5_m_per_s": 5.21, "resistivity_times_mean_free_path_1e-16_ohm_m2": 16.8, "lowest_plasma_frequency_eV": 2.12, "highest_plasma_frequency_eV": 4.68, "resistivity_times_mean_free_path_along_best_axis_1e-16_ohm_m2": 12.6, "resistivity_times_mean_free_path_along_worst_axis_1e-16_ohm_m2": 51.6}, "ground_state": {"method": "r²SCAN", "program": "dft", "energy_above_hull_meV_per_atom": 87, "magnetic_order": "antiferromagnetic"}, "notes_on_the_results": {"notes": ["The plasma frequency is 4.68 eV in the ab plane and 2.12 along c, with a root mean square of 4.01. On their own k-mesh, these sums have 0.51 states per eV and atom at the Fermi level.", "The resistivity times λ is 12.6 × 10⁻¹⁶ Ω m² in the ab plane and 51.6 along c, with a harmonic mean of 16.8.", "The remaining notes are on the crystal's structure and ground state.", "The Ni ions lie on a symmetry axis and, by a rough count from the net moment, may have their d level partly filled. Uniform strains that split it led to no clearly lower state, but no run started from a Jahn–Teller distortion that alternates from ion to ion. So r²SCAN could have missed a gap that needs such a distortion, or an order of the orbitals or charges."]}, "run_times": {"this_property": ["r²SCAN single point with band energies, 8 runs (8 atoms, 484 k-points, spin-polarised): from 9 s (bands at 52 k-points) to 55 s (bands at 320 k-points) on 16 vCPUs, summing to 3.8 min.", "BoltzTraP2, band interpolation and Boltzmann transport, 4 runs (8 atoms): from 7 s (16 bands, 132 irreducible k-points) to 20 s (20 bands, 968 irreducible k-points) on 4 vCPUs (AMD EPYC), summing to 45 s.", "Together these used 63 vCPU-minutes."]}}